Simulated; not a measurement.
{"formula": "Sc5RuAg4", "space_group": "P4/mmm", "property": "orbital make-up of the electronic states", "method": {"name": "r²SCAN, with Löwdin's projections of the states", "program": "our DFT code", "known_error": "In our tests on 61 crystals, our DFT code and VASP agreed within 0.05 eV on a centre and 1 point on a share nine times in ten, but another choice of orbitals often changes a share by 10 to 60% of itself, and typically moves a centre by 0.1 eV, or by 0.3 for an early metal's d and 0.7 for a metal's p."}, "notes": ["Our DFT code projects the states on free atoms' orbitals, made orthogonal by Löwdin's method, and our own script averages over energy, so counts and shares are approximate.", "A shell's centre is the mean energy of the middle 80% of its filled states, over all its element's atoms, and its marks are the means around their 10% and 90% points. Its count includes its share of the bonds, so a formally empty shell has one too.", "Energies are from the Fermi level, and states are counted down to −12 eV, or −17 for Sc 3d. A shell may have gaps between its marks, so its centre is a mean and needn't be a level. Weight in a distant band can pull a mark far out, and the centre too.", "Densities of states are of both spins, and are converged to about 5%, except beside narrow peaks and in dips. Those at the Fermi level are averaged over about 0.1 eV, so beside a steep edge they take in its tail.", "The rest of the states lies in shells that aren't named, such as most elements' outer s, or in no orbital, as between the atoms. Most metals' empty p shells aren't projected on, so their neighbours' counts and shares take in part of that weight.", "The d shell of Sc is wide enough to take in part of the neighbours' states, so its weight in the filled states and at the Fermi level can be too high."], "values": {"filled_shells": {"Sc 3d": {"electrons_per_atom": 1.8, "centre_eV": -1.82, "lower_mark_eV": -5.1, "upper_mark_eV": -0.2}, "Ru 4d": {"electrons_per_atom": 7.5, "centre_eV": -2.1, "lower_mark_eV": -3.2, "upper_mark_eV": -1.2}, "Ag 4d": {"electrons_per_atom": 9.7, "centre_eV": -5.39, "lower_mark_eV": -5.9, "upper_mark_eV": -4.7}}, "states_at_the_fermi_level_per_eV_per_atom": 0.63, "mean_states_per_eV_per_atom_in_ranges_from_the_fermi_level": {"−1.5 to 0 eV": 0.59, "−0.3 to 0 eV": 0.68, "0 to 0.3 eV": 0.69, "0 to 1.5 eV": 0.91}, "shares_at_the_fermi_level_percent": {"Sc 3d": 59, "Ru 4d": 4, "Ag 4d": 4, "the rest": 33}, "states_at_the_fermi_level_per_eV_per_atom_of_its_element": {"Sc 3d": 0.75, "Ru 4d": 0.25, "Ag 4d": 0.062}}, "structure": {"cell": {"a": 3.312, "c": 17.437}, "sites": [["Sc", "1a", 0, 0, 0], ["Sc", "2g", 0, 0, 0.205], ["Sc", "2g", 0, 0, 0.4133], ["Ru", "1d", 0.5, 0.5, 0.5], ["Ag", "2h", 0.5, 0.5, 0.1014], ["Ag", "2h", 0.5, 0.5, 0.3079]], "relaxed_in": "r²SCAN", "starting_structure": "a calculated one from the Alexandria database"}, "ground_state": {"method": "r²SCAN", "program": "our DFT code", "energy_above_hull_meV_per_atom": 10, "magnetic_order": "none"}, "notes_on_the_results": {"notes": ["Within 1.5 eV of the Fermi level the density of states, per eV and atom and averaged over about 0.1 eV, is highest (1.28) at +0.50 eV. Within 1.5 eV of the Fermi level it is lowest (0.54) at −0.60 eV."]}, "run_times": {"this_property": ["Our DFT code, r²SCAN single point with density of states (10 atoms, 363 k-points, 1,600-point k-mesh for the density of states): 22 s on 16 vCPUs (AMD EPYC)."]}}